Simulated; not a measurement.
{"formula": "MgZn13", "space_group": "Fm-3c", "property": "optical response and colour of a metal", "method": {"name": "r²SCAN", "program": "dft", "known_error": "In our tests on 21 metals, its reflectance near 633 nm missed the measured one by 4 percentage points in the median, but by 19 to 28 in copper, TiN and AuAl₂, and in an earlier test by 38 in VN."}, "notes": ["The spectrum is that of independent particles, without local fields or spin–orbit coupling. The free electrons' damping isn't calculated, but taken as 0.1 eV. The transitions between bands are smeared by 0.1 eV, and their lifetimes, which would smooth peaks and dips, are left out.", "A reflectance is a flat surface's at normal incidence, and the colour is that of its mirror reflection in daylight. They and ε are means over polarisations. The film is free-standing and has that mean ε, and the sunlight is AM1.5G. The sphere is far smaller than the wavelength, and a value for a range is a mean over photon energy.", "The lowest plasmon is taken as the first energy at which ε₁ rises through zero with an ε₂ under 2, or under 5 if that zero is sharp. The strongest peak of energy loss can lie far higher. Over 8 eV ε₁ often grazes zero, so the plasmon can be many eV wide, and another zero could have counted. Its energy hasn't been tested against measurement."], "values": {"unscreened_plasma_energy_of_free_electrons_eV": 4.8, "lowest_plasmon_eV": 11.89, "interband_onset_eV": null, "reflectance_percent": {"450 nm": 78, "550 nm": 80, "633 nm": 77, "650 nm": 76}, "permittivity_at_633_nm": {"ε1": -28, "ε2": 55}, "interband_ε2": {"0.5 eV": 55, "0.75 eV": 48, "1 eV": 56, "1.25 eV": 74, "1.5 eV": 98, "2 eV": 53, "3 eV": 15, "5 eV": 2.3}, "plasmonic_quality_−ε1/ε2_at_633_nm": 0.5, "colour_CIELAB": {"L*": 91, "a*": -2, "b*": 1, "C*": 2}, "sunlight_absorbed_by_an_opaque_piece_percent": 25, "daylight_through_a_10_nm_film_percent": 7, "absorption_of_a_small_sphere_in_water_um2_per_um3": {"400 to 700 nm": 5.9, "700 to 1350 nm": 1.7}, "mean_interband_ε2_from_800_to_2500_nm": 66}, "structure": {"cell": {"a": 12.011}, "sites": [["Mg", "8a", 0.25, 0.25, 0.25], ["Zn", "8b", 0, 0, 0], ["Zn", "96i", 0, 0.1197, 0.1805]], "relaxed_in": "r²SCAN", "starting_structure": "a guess, made by putting other elements into another crystal's structure, and relaxing or resizing it with learned potentials"}, "ground_state": {"method": "r²SCAN", "program": "dft", "energy_above_hull_meV_per_atom": 29, "magnetic_order": "none"}, "notes_on_the_results": {"notes": ["The mean ε₁ first rises through zero at 0.65 eV, but with an ε₂ of 63 that is too damped to count as a plasmon. The lowest zero that is sharp, or has little loss, is the plasmon at 11.89 eV.", "Up to 8 eV, the mean ε₂ of the transitions between bands has a local peak of 103 at 1.4 eV. It is already over 1 at 0.3 eV, the lowest energy that is looked at, so no onset is given. A clear window, in which it stays under 1 just above the plasmon, is looked for only where the plasmon lies under 5 eV.", "The absorption of a small sphere of it in water has no strong, clear peak between 0.5 and 5 eV, but rises to 66 μm² per μm³ by 5 eV. The sphere's plasmon needs ε₁ near −3.5 and a small ε₂."]}, "run_times": {"this_property": ["r²SCAN single point with independent-particle optics (28 atoms, 5×5×5 k-mesh, 298 bands, k·p interpolation between the k-points): 2.9 min on 4 vCPUs (Intel Xeon)."]}}